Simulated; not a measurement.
{"formula": "AmS2O9", "space_group": "P-1", "property": "relaxed structure and formation energy", "method": {"name": "r²SCAN", "program": "dft", "known_error": "On compounds of Pa to Cm in our tests, with or without rVV10, it missed over 50 measured formation enthalpies by 0.07 to 0.08 eV per atom and 147 volumes by 2.2% on average."}, "notes": ["DFT took every step of the relaxation. No distortion of lower symmetry was looked for, except any that an order of spins or orbitals brings, so the crystal may be unstable against one.", "The values with spin–orbit coupling rest on a further run, with no atom moved and the spins started along c. All the others leave it out. With Pa to Cm we haven't tested the coupling's effect on the formation energy against measurement, and it can differ much between functionals and between programs.", "The hull is built from a list of measured and predicted phases of these elements, in the same method. Most of those were relaxed by a learned potential and then loosely by DFT, which in a few left the potential's cell as it was.", "In our tests the cohesive energies of Th to Cm missed by up to 1 eV per atom.", "The density takes Am's mass number as 243.", "A label such as S1 counts that element's sites, in the structure's order.", "Our list of phases has no other structure of this formula, so none was compared.", "Nearly all the compounds of Am from which the hull is built are copies of like elements' compounds, so a missing competing phase is likelier than usual.", "A partly filled 5f shell has several states in r²SCAN, and a calculation can end in one that is up to 0.1 eV per atom above the lowest, with another gap and another ranking of the magnetic orders. In our tests against measurement, r²SCAN bound trivalent americium too weakly, by about 0.8 eV for each Am atom, and tetravalent by 0.4. So it can make americium divalent where it really isn't.", "The moments on americium are the spins alone, without the orbital moment, which opposes the spin and is usually as large or larger. The real moments on americium, and their order, may be quite different, or they may vanish.", "Americium has no stable isotope, so this crystal is radioactive.", "r²SCAN can choose the wrong magnetic order, or give one to a crystal that really has none."], "caution": "Some of these results are doubtful; see the notes after them.", "values": {"formation_energy_eV_per_atom": -1.647, "energy_above_hull_meV_per_atom": 71, "cohesive_energy_eV_per_atom": 4.46, "band_gap_eV": 1.27, "gap_is_direct": true, "least_direct_gap_eV": 1.27, "density_g_per_cm3": 4.48, "volume_Å3_per_atom": 13.94, "magnetic_order": "ferromagnetic", "kind_of_order_is_decided_in_this_method": false, "net_moment_μB_per_formula_unit": 3.0, "formation_energy_with_spin_orbit_eV_per_atom": -1.69, "band_gap_with_spin_orbit_eV": 1.31, "dimensions_of_bonding": 3, "is_polar": false, "nearest_neighbours_Å": {"S–O": 1.42, "Am–O": 1.71}, "neighbours": {"Am": "7 O (2 at 1.71 and 5 at 2.40 to 2.45 Å, the nearest two 180° apart) [distorted AmO₇ pentagonal bipyramid]", "S1": "4 O (1 at 1.44, 2 at 1.45 and 1 at 1.61 Å)", "S2": "4 O (3 at 1.42 to 1.46 and 1 at 1.68 Å)", "O1 and O9": "1 Am at 1.71 Å", "O2, O3, O4, O6 and O8": "1 S at 1.44 to 1.46 Å and 1 Am at 2.40 to 2.45 Å", "O5": "2 S at 1.61 and 1.68 Å (122° apart)", "O7": "1 S at 1.42 Å"}, "lowest_mixture_of_other_formulas": [{"formula": "Am(SO4)2", "space_group": "Pbca", "share_of_atoms": 0.917, "formation_energy_eV_per_atom": -1.872, "structure_is_by_analogy": true}, {"formula": "O2", "space_group": "C2/m", "share_of_atoms": 0.083, "formation_energy_eV_per_atom": -0.028, "structure_is_from": "the Materials Project"}], "energy_above_that_mixture_meV_per_atom": 71}, "structure": {"cell": {"a": 6.4, "b": 6.807, "c": 8.044, "alpha": 88.04, "beta": 79.29, "gamma": 76.3}, "sites": [["Am", "2i", 0.2049, 0.2094, 0.2546], ["S", "2i", 0.0179, 0.7543, 0.1468], ["S", "2i", 0.4005, 0.2538, 0.6489], ["O", "2i", 0.0327, 0.7877, 0.6065], ["O", "2i", 0.0232, 0.2912, 0.0169], ["O", "2i", 0.0977, 0.5736, 0.2391], ["O", "2i", 0.1469, 0.903, 0.139], ["O", "2i", 0.212, 0.1305, 0.7422], ["O", "2i", 0.3328, 0.3197, 0.4886], ["O", "2i", 0.3964, 0.4122, 0.7609], ["O", "2i", 0.4071, 0.9132, 0.3766], ["O", "2i", 0.4428, 0.2046, 0.1161]], "relaxed_in": "r²SCAN", "before_relaxation": {"source": "a guess, made by putting other elements into another crystal's structure, with its cell estimated from like compounds, by learned potentials and a fit to DFT's volumes", "space_group": "P-1", "cell": {"a": 6.61, "b": 6.938, "c": 8.129, "alpha": 87.57, "beta": 79.18, "gamma": 75.1}, "sites": [["Am", "2i", 0.2074, 0.1936, 0.2484], ["S", "2i", 0.0205, 0.7468, 0.1502], ["S", "2i", 0.3868, 0.2557, 0.6409], ["O", "2i", 0.0241, 0.7978, 0.6078], ["O", "2i", 0.0263, 0.278, 0.0127], ["O", "2i", 0.1029, 0.5606, 0.2287], ["O", "2i", 0.1445, 0.8895, 0.1505], ["O", "2i", 0.1999, 0.143, 0.7334], ["O", "2i", 0.3327, 0.3041, 0.4765], ["O", "2i", 0.3737, 0.4205, 0.7417], ["O", "2i", 0.4257, 0.9083, 0.3672], ["O", "2i", 0.4384, 0.1901, 0.1056]]}}, "notes_on_the_results": {"notes": ["Another state ties with parallel spins, which are shown by convention.", "The lowest orders that were compared lie within 1 meV per magnetic atom of each other, so in this method the crystal would order only below about 10 K, if at all, unless other pairs of spins couple more strongly.", "Through its 7 O, Am shares corners with 5 S. Through its 4 O, S1 shares corners with 3 Am and 1 S (S–O–S 122°). Through its 4 O, S2 shares corners with 2 Am and 1 S (S–O–S 122°).", "The formation energy is relative to distorted double hcp Am (antiferromagnetic in r²SCAN, unlike the real metal), orthorhombic S₈ and O₂ molecules.", "The magnetic order is undecided, since the lowest states are too close to rank with confidence.", "The band gap is direct, at Γ. Both edges of the gap belong to the majority spin. The conduction bands are as low at the zone-boundary point k = (0.5, 0, 0.5), to within 0.01 eV. r²SCAN puts the filled 5f levels of americium too high and the empty ones too low, so the real gap may be much wider than r²SCAN's, as it was by 1.5 to 2 eV in our tests of three dioxides. Here k is in the reciprocal axes of the conventional cell."]}, "run_times": {"relaxation_and_ground_state": ["r²SCAN single point, 42 runs (spin-polarised): from 11 s (24 atoms, 24 k-points, light settings) to 5.2 min (48 atoms, 72 k-points) on 16 vCPUs, summing to 44 min.", "r²SCAN single point (24 atoms, 3×3×3 k-mesh, light settings): 43 s on 4 vCPUs (AMD EPYC).", "r²SCAN relaxation (24 atoms, 60 k-points, spin-polarised, 14 steps): 9.8 min on 16 vCPUs (Intel Xeon).", "r²SCAN single point with band energies, 3 runs (24 atoms, spin-polarised): from 42 s (3×3×3 k-mesh, bands at 15 k-points) to 2.4 min (144 k-points, bands at 112 k-points) on 16 vCPUs (Intel Xeon), summing to 4.7 min.", "r²SCAN+SOC single point with band energies (24 atoms, 3×3×3 k-mesh, bands at 15 k-points): 3.5 min on 16 vCPUs (Intel Xeon).", "Together these used 16 vCPU-hours."]}}